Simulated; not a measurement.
{"formula": "NiPd3S4", "space_group": "P4_2/m", "property": "spin–orbit splittings at the band edges", "method": {"name": "r²SCAN with spin–orbit coupling", "program": "dft", "known_error": "In our tests on 11 semiconductors with no atom heavier than tellurium, r²SCAN's split-off energies were typically 5% under the measured ones (in Carrier and Wei, arXiv:cond-mat/0403409), while its gaps are usually too narrow, and its spin splittings have had only one test against measurement (Sakano et al., arXiv:1205.3005)."}, "notes": ["The bands, and so the gap, were made self-consistent with spin–orbit coupling, with no atom moved.", "The crystal has an inversion, which with time reversal keeps every level twofold, so no band's spins are split."], "caution": "The crystal's structure or ground state is in some doubt; see the notes after the results.", "values": {"r²SCAN_gap_without_the_coupling_eV": 0.26, "r²SCAN_gap_with_the_coupling_eV": 0.26, "valence_top_at": "Z", "conduction_bottom_at": "Γ", "valence_spin_splitting_meV": 0, "valence_spin_splitting_coefficient_α_eV_Å": 0, "conduction_spin_splitting_meV": 0, "conduction_spin_splitting_coefficient_α_eV_Å": 0}, "structure": {"cell": {"a": 6.399, "c": 6.544}, "sites": [["Ni", "2c", 0, 0.5, 0], ["Pd", "2e", 0, 0, 0.25], ["Pd", "4j", 0.4586, 0.2584, 0], ["S", "8k", 0.1802, 0.3202, 0.2237]], "relaxed_in": "r²SCAN", "starting_structure": "a calculated one, made by putting other elements into a structure from the Materials Project or the Crystallography Open Database and relaxing it with the learned potential PET-OMat"}, "ground_state": {"method": "r²SCAN", "program": "dft", "energy_above_hull_meV_per_atom": 0, "magnetic_order": "none"}, "notes_on_the_results": {"notes": ["Without the coupling, neither edge is a threefold level that lies clear of the other bands, so no split-off energy is given.", "The remaining notes are on the crystal's structure and ground state.", "In r²SCAN, a gap as narrow as this crystal's is often half the real one, or less."]}, "run_times": {"this_property": ["r²SCAN+SOC single point with band energies (16 atoms, 54 k-points, with a search for the band edges over many further k-points): 18 s on 16 vCPUs (AMD EPYC)."]}}